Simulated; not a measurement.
{"subject": "A step of wet etching: the Si–Si bond of Si(SiH₃)₂F–SiH₃, attacked in water by ClO⁻, as an oxidant, with 3 further water molecules", "context": "The cluster is a free molecule that stands for one site of silicon, with no lattice to hold it. The etchant is met in alkaline hypochlorite. Clusters and etchants are crossed systematically, so this needn't be a workable etch, and one step's rate isn't a film's etch rate.", "cluster_smiles": "F[Si:1]([SiH3])([SiH3])[SiH3:2]", "etchant_smiles": "[O-:3][Cl:4]", "numbered_atoms": "1 is the centre, 2 leaves it, and 3 or an atom like it attacks, and parts from 4. Protons on N, O, S and halogens are free to move, so the names are of the starting forms.", "total_charge": -1, "method": {"search": "A learned potential (OrbMol-v2), with a correction for the solvent that we fitted to DFT, searched at random for the complexes, intermediates and saddles, with protons passing directly or by way of the other molecules. It kept only paths on which the named etchant breaks the named bond, though a water may bind the centre too, and which leave the cluster's other bonds whole. So an attack by another of the molecules, on another bond or on a capping group may be faster. Most of that search ran on a quicker network that we taught to copy the potential, which then refined the lowest. All structures are closed shells, so no path by way of radicals, or of the solid's own electrons and holes, was searched.", "structures_and_vibrations": "B3LYP-D4 in PySCF, in a C-PCM continuum of water with SMD's radii (but at least 2 Å for metals), then converged the lowest candidates, followed each saddle downhill to both its ends by relaxations in short steps, and gave the vibrations, by differences of its forces. Its basis is def2-SVP on H to F, and def2-TZVP on heavier atoms without the main groups' f functions, with diffuse functions on N, chalcogens and halogens. Every structure, vibration and energy here is from DFT or beyond. ", "energies": "Final energies are single points by PySCF, in the def2-TZVPD basis with density fitting, in SMD's continuum of water at 25 °C, with SMD18's radii for Br and I and at least 2 Å for each metal. Elements past Kr have def2's scalar-relativistic core potentials, and there is no other relativity, no spin–orbit coupling and no counterpoise correction. The second continuum is C-PCM, with 1.2 times the van der Waals radii (1.32 Å for H, and at least 2.4 Å for metals) and no surface tensions. The values in a vacuum are on the same structures. There most ions with two or more negative charges don't bind their last electrons, which only the basis holds in. CCSD(T) is a composite estimate of its basis limit in a vacuum, with ωB97M-V's solvation energy added: Hartree–Fock in quadruple zeta, MP2's correlation extrapolated from triple and quadruple zeta (both by PySCF), and Psi4's DLPNO-CCSD(T) less its local MP2 in triple zeta, with its normal cut-offs, but for a tight one on pairs and looser ones on triples. The bases are jun-cc-pV(n+d)Z for H, B to F and Al to Cl, cc-pwCVnZ for the d block, and aug-cc-pwCVnZ less its highest diffuse shell for the heavier p block, with core potentials from Cu on. The d block's outer cores and the heavier p block's d shells are correlated, and other cores are frozen. On 14 small reactions of ours, the local approximation was 0.014 eV (0.6% of their mean size) from canonical CCSD(T) on average, and at most 0.04 eV (3%), and bound every complex a little too weakly.", "charges_and_bond_orders": "Charges, Wiberg's bond orders (both in intrinsic atomic orbitals) and frontier levels are ωB97M-V's in SMD. Atoms are numbered by their lines in that point's own structure, and angles are in degrees.", "free_energies": "A free energy adds to each method's energy the zero-point and thermal terms of a rigid rotor and harmonic oscillator, with Grimme's free-rotor entropy for soft modes, at 1 mol/L. Each state is the lowest arrangement that was found for it, with no symmetry number or entropy of conformers, so values are for one bond. Changes of conformer and of hydrogen bonds, the moves of protons away from an intermediate's centre or within the reactants' and products' complexes, and a metal's uptake of water are all taken to be fast.", "barriers_and_rates": "The barrier is the largest rise in free energy along the path, from the separate reactants, their complex, or any intermediate that is reached before that rise's top. B3LYP-D4, with estimated thermal terms, judges which minima off the path are so reached. But where such a minimum seemed deep enough to raise the barrier, and its way in lay within about 30 kJ/mol of that top, ωB97M-V at 25 °C settles it for all methods. Every method's barrier is along the path that is lowest by ωB97M-V, which needn't be its own lowest. Rates are Eyring's, with no tunnelling or recrossing. The continuum is that of pure water at 25 °C at every temperature, which is a rough stand-in for a hot or concentrated bath, and its own entropy is counted in the energy. Bringing molecules together costs a gas's entropy here, so a barrier from the separate reactants probably grows too fast with temperature, by roughly 15 kJ/mol in 100 K, and these rates give no reliable activation energy."}, "known_errors": "These calculations missed their check against measurements, in every method. On 31 measured rates of molecules in water, ωB97M-V's barriers are 13 kJ/mol (17%) off on average, which is over a hundredfold in rate. It orders 49 of 53 clearly different pairs of molecules' rates rightly, but its differences are about as far off as the measured ones are large. Against 19 etch rates of Si, Ge and their compounds, each taken as one site's barrier, it's 27 kJ/mol (30%) off, and orders only 16 of 21 clear pairs rightly, so it doesn't predict selectivities. Its 22 activation energies are 30 kJ/mol (51%) too low on average. No molecule tested an oxidation, fluoride's attack on Si, or any bond of Si or Ge but Si–O, and nothing tested HfO₂, ZrO₂, a low-k film or any III–V compound but AlN. For Si–Si and Si–H bonds, ωB97M-V's barriers are 4 kJ/mol (5%) off on average against five etch rates of silicon, in baths with no oxidant. The products' complex is the lowest oxidised form that was found, which may lie further steps beyond the last saddle. The search sought only the transfer of the oxidant's O, and not of its Cl, which may be much faster. In our own tests, three new searches in place of the one, with an earlier and less thorough way of following them up, moved 102 barriers by 4 kJ/mol (6%) on average, 13 of them by over 10, and by at most 26. Converging and vibrating the structures again in a triple-zeta basis on every atom moved 21 smaller cases' barriers by 1.2 kJ/mol (1.4%) on average, and by at most 4. The forces leave out the grid's response. Adding it, on a finer grid, moved 34 structures' free energies by 0.3 kJ/mol on average (0.4% of a typical barrier), and by at most 3.", "separate_reactants": {"about": "The zero of every level is the cluster alone at 1 mol/L, and the etchant together with its waters at 1 mol/L, each in the continuum.", "cluster": {"centre": "Si2", "centre's_charge": 0.55, "centre's_neighbours": [{"atoms": "Si2–Si5", "group": "SiH₃, which leaves", "length_ang": 2.353, "bond_order": 0.97, "charge": 0.38}, {"atoms": "Si2–F1", "group": "F", "length_ang": 1.655, "bond_order": 0.59, "charge": -0.59, "hydrogen_bonds_accepted": 0, "angle_from_the_leaving_atom": 108}, {"atoms": "Si2–Si3", "group": "SiH₃", "length_ang": 2.353, "bond_order": 0.97, "charge": 0.38, "angle_from_the_leaving_atom": 111}, {"atoms": "Si2–Si4", "group": "SiH₃", "length_ang": 2.353, "bond_order": 0.97, "charge": 0.38, "angle_from_the_leaving_atom": 111}], "highest_filled_eV": -9.659, "lowest_empty_eV": 0.557}, "etchant_with_its_waters": {"molecules": "OCl⁻ + 3 H₂O", "highest_filled_eV": -9.177, "imaginary_modes_counted_as_real_per_cm": ["35i"]}}, "mechanism": "oxidation in several steps", "lowest_path_found": [{"point": "the reactants' complex", "molecules": "Si₄H₉F + OCl⁻ + 3 H₂O", "free_energy_at_25_C_kJ_per_mol": {"ωB97M-V": 31.3, "PBE0-D3(BJ)": 38.0, "r²SCAN-D4": 33.0, "LC-ωPBE-D3(BJ)": 37.4, "CCSD(T)": 42.4, "ωB97M-V in C-PCM": 27.8}, "energy_without_thermal_terms_by_ωB97M-V_kJ_per_mol": -41.9, "centre": "Si2", "centre's_charge": 0.55, "centre's_neighbours": [{"atoms": "Si2–Si5", "group": "SiH₃, which leaves", "length_ang": 2.348, "bond_order": 0.97, "charge": 0.39}, {"atoms": "Si2–F1", "group": "F", "length_ang": 1.69, "bond_order": 0.52, "charge": -0.63, "hydrogen_bonds_accepted": 0, "angle_from_the_leaving_atom": 102}, {"atoms": "Si2–Si3", "group": "SiH₃", "length_ang": 2.345, "bond_order": 0.97, "charge": 0.39, "angle_from_the_leaving_atom": 117}, {"atoms": "Si2–Si4", "group": "SiH₃", "length_ang": 2.348, "bond_order": 0.97, "charge": 0.39, "angle_from_the_leaving_atom": 114}]}, {"point": "held point 1", "what": "No lower saddle was found for this part, in which Si2–O6 forms. In its place this is the structure relaxed with Si5–O6 held apart, from which DFT falls to this part's other end when it's let go. But that descent doesn't close the held bond, and stops with those atoms still 3.12 Å apart.", "force_left_on_that_bond_eV_per_ang": 0.13, "free_energy_at_25_C_kJ_per_mol": {"ωB97M-V": 33.6, "PBE0-D3(BJ)": 39.9, "r²SCAN-D4": 35.5, "LC-ωPBE-D3(BJ)": 39.0, "CCSD(T)": 39.4, "ωB97M-V in C-PCM": 30.6}, "energy_without_thermal_terms_by_ωB97M-V_kJ_per_mol": -34.1, "centre": "Si2", "centre's_charge": 0.54, "centre's_neighbours": [{"atoms": "Si2–Si5", "group": "SiH₃, which leaves", "length_ang": 2.371, "bond_order": 0.96, "charge": 0.38}, {"atoms": "Si2–F1", "group": "F", "length_ang": 1.669, "bond_order": 0.57, "charge": -0.61, "hydrogen_bonds_accepted": 0, "angle_from_the_leaving_atom": 104}, {"atoms": "Si2–Si3", "group": "SiH₃", "length_ang": 2.35, "bond_order": 0.97, "charge": 0.39, "angle_from_the_leaving_atom": 114}, {"atoms": "Si2–Si4", "group": "SiH₃", "length_ang": 2.35, "bond_order": 0.97, "charge": 0.39, "angle_from_the_leaving_atom": 114}], "other_changing_bonds": [{"atoms": "Si5–O6", "length_ang": 4.566, "bond_order": 0}]}, {"point": "intermediate 1", "what": "an adduct", "molecules": "Si₄H₉OClF⁻ + 3 H₂O", "free_energy_at_25_C_kJ_per_mol": {"ωB97M-V": -0.2, "PBE0-D3(BJ)": 10.4, "r²SCAN-D4": 4.4, "LC-ωPBE-D3(BJ)": 7.6, "CCSD(T)": 9.4, "ωB97M-V in C-PCM": -2.2}, "energy_without_thermal_terms_by_ωB97M-V_kJ_per_mol": -72.1, "centre": "Si2", "centre's_charge": 0.58, "centre's_neighbours": [{"atoms": "Si2–Si5", "group": "SiH₃, which leaves", "length_ang": 2.361, "bond_order": 0.93, "charge": 0.36}, {"atoms": "Si2–F1", "group": "F", "length_ang": 1.784, "bond_order": 0.4, "charge": -0.67, "hydrogen_bonds_accepted": 0, "angle_from_the_leaving_atom": 89}, {"atoms": "Si2–Si3", "group": "SiH₃", "length_ang": 2.355, "bond_order": 0.95, "charge": 0.36, "angle_from_the_leaving_atom": 119}, {"atoms": "Si2–Si4", "group": "SiH₃", "length_ang": 2.356, "bond_order": 0.95, "charge": 0.36, "angle_from_the_leaving_atom": 119}, {"atoms": "Si2–O6", "group": "O(Cl)", "length_ang": 1.953, "bond_order": 0.39, "charge": -0.7, "hydrogen_bonds_accepted": 2, "angle_from_the_leaving_atom": 86}]}, {"point": "saddle 1", "what": "Between the two ends of its descents, Si5–O6 forms, Si2–Si5 breaks and O6–Cl7 breaks.", "unstable_mode_per_cm": "372i", "that_mode_mostly_changes": ["O6–Cl7", "Si5–O6"], "free_energy_at_25_C_kJ_per_mol": {"ωB97M-V": 33.3, "PBE0-D3(BJ)": 30.7, "r²SCAN-D4": 5.5, "LC-ωPBE-D3(BJ)": 57.5, "CCSD(T)": 36.2, "ωB97M-V in C-PCM": 31.0}, "energy_without_thermal_terms_by_ωB97M-V_kJ_per_mol": -39.3, "centre": "Si2", "centre's_charge": 0.67, "centre's_neighbours": [{"atoms": "Si2–Si5", "group": "SiH₃(O), which leaves", "length_ang": 2.442, "bond_order": 0.73, "charge": 0.41}, {"atoms": "Si2–F1", "group": "F", "length_ang": 1.774, "bond_order": 0.41, "charge": -0.64, "hydrogen_bonds_accepted": 1, "angle_from_the_leaving_atom": 91}, {"atoms": "Si2–Si3", "group": "SiH₃", "length_ang": 2.357, "bond_order": 0.94, "charge": 0.34, "angle_from_the_leaving_atom": 134}, {"atoms": "Si2–Si4", "group": "SiH₃", "length_ang": 2.356, "bond_order": 0.94, "charge": 0.35, "angle_from_the_leaving_atom": 111}, {"atoms": "Si2–O6", "group": "O(Cl)(Si)", "length_ang": 1.801, "bond_order": 0.53, "charge": -0.68, "hydrogen_bonds_accepted": 1, "angle_from_the_leaving_atom": 68}], "other_changing_bonds": [{"atoms": "Si5–O6", "length_ang": 2.436, "bond_order": 0.17}, {"atoms": "O6–Cl7", "length_ang": 1.898, "bond_order": 0.78}]}, {"point": "the products' complex", "molecules": "Si₄H₉OF + Cl⁻ + 3 H₂O", "free_energy_at_25_C_kJ_per_mol": {"ωB97M-V": -490.0, "PBE0-D3(BJ)": -457.3, "r²SCAN-D4": -469.7, "LC-ωPBE-D3(BJ)": -475.5, "CCSD(T)": -485.7, "ωB97M-V in C-PCM": -494.4}, "energy_without_thermal_terms_by_ωB97M-V_kJ_per_mol": -565.7, "centre": "Si2", "centre's_charge": 1.1, "centre's_neighbours": [{"atoms": "Si2–Si5", "group": "SiH₃(O), which leaves", "length_ang": 3.164, "bond_order": 0, "charge": 1.03}, {"atoms": "Si2–F1", "group": "F", "length_ang": 1.655, "bond_order": 0.57, "charge": -0.61, "hydrogen_bonds_accepted": 0}, {"atoms": "Si2–Si3", "group": "SiH₃", "length_ang": 2.352, "bond_order": 0.93, "charge": 0.34}, {"atoms": "Si2–Si4", "group": "SiH₃", "length_ang": 2.352, "bond_order": 0.93, "charge": 0.34}, {"atoms": "Si2–O6", "group": "O(Si)", "length_ang": 1.641, "bond_order": 0.74, "charge": -1.0, "hydrogen_bonds_accepted": 0}]}], "barrier": {"at_25_C_kJ_per_mol": {"ωB97M-V": 33.6, "PBE0-D3(BJ)": 39.9, "r²SCAN-D4": 35.5, "LC-ωPBE-D3(BJ)": 57.5, "CCSD(T)": 42.4, "ωB97M-V in C-PCM": 33.2}, "range_over_the_methods_kJ_per_mol": 24.3, "that_range_as_percent_of_ωB97M-V's_barrier": 72, "by_ωB97M-V_it_runs": "from the separate reactants to held point 1", "its_parts_by_ωB97M-V_kJ_per_mol": {"energy_in_a_vacuum": -88.0, "the_continuum": 53.9, "zero_point_energy": 9.9, "thermal_enthalpy": -2.6, "minus_T_times_entropy": 60.4}, "the_same_rise_by_the_structures'_B3LYP-D4_kJ_per_mol": 41.6}, "rates": [{"celsius": 25, "barrier_by_ωB97M-V_kJ_per_mol": 33.6, "log10_of_the_rate_per_second_with_1_mol_per_L_of_etchant": {"ωB97M-V": 6.9, "PBE0-D3(BJ)": 5.8, "r²SCAN-D4": 6.6, "LC-ωPBE-D3(BJ)": 2.7, "CCSD(T)": 5.4, "ωB97M-V in C-PCM": 7.0}, "log10_of_the_dilute_rate_constant_from_the_separate_reactants_by_ωB97M-V_L_per_mol_s": 6.9}, {"celsius": 80, "barrier_by_ωB97M-V_kJ_per_mol": 44.5, "log10_of_the_rate_per_second_with_1_mol_per_L_of_etchant": {"ωB97M-V": 6.3, "PBE0-D3(BJ)": 5.4, "r²SCAN-D4": 6.0, "LC-ωPBE-D3(BJ)": 2.7, "CCSD(T)": 5.0, "ωB97M-V in C-PCM": 6.6}}], "another_path": {"mechanism": "oxidation in several steps", "points": ["the reactants' complex", {"point": "held point 2", "what": "No lower saddle was found for this part, in which Si5–O6 forms. In its place this is the structure relaxed with Si5–O6 held apart, from which DFT falls to the bonded side when it's let go.", "force_left_on_that_bond_eV_per_ang": 0.04, "free_energy_at_25_C_kJ_per_mol": {"ωB97M-V": 44.6, "PBE0-D3(BJ)": 45.1, "r²SCAN-D4": 41.0, "LC-ωPBE-D3(BJ)": 47.9, "CCSD(T)": 48.5, "ωB97M-V in C-PCM": 46.3}, "energy_without_thermal_terms_by_ωB97M-V_kJ_per_mol": -20.7, "centre": "Si2", "centre's_charge": 0.54, "centre's_neighbours": [{"atoms": "Si2–Si5", "group": "SiH₃, which leaves", "length_ang": 2.353, "bond_order": 0.97, "charge": 0.38}, {"atoms": "Si2–F1", "group": "F", "length_ang": 1.651, "bond_order": 0.59, "charge": -0.59, "hydrogen_bonds_accepted": 0, "angle_from_the_leaving_atom": 112}, {"atoms": "Si2–Si3", "group": "SiH₃", "length_ang": 2.354, "bond_order": 0.96, "charge": 0.38, "angle_from_the_leaving_atom": 109}, {"atoms": "Si2–Si4", "group": "SiH₃", "length_ang": 2.352, "bond_order": 0.97, "charge": 0.38, "angle_from_the_leaving_atom": 111}], "other_changing_bonds": [{"atoms": "Si5–O6", "length_ang": 3.369, "bond_order": 0}]}, {"point": "intermediate 2", "what": "an intermediate with the bond whole", "molecules": "Si₄H₉OClF⁻ + 3 H₂O", "free_energy_at_25_C_kJ_per_mol": {"ωB97M-V": 27.5, "PBE0-D3(BJ)": 27.7, "r²SCAN-D4": 16.2, "LC-ωPBE-D3(BJ)": 41.4, "CCSD(T)": 33.8, "ωB97M-V in C-PCM": 26.6}, "energy_without_thermal_terms_by_ωB97M-V_kJ_per_mol": -42.5, "centre": "Si2", "centre's_charge": 0.46, "centre's_neighbours": [{"atoms": "Si2–Si5", "group": "SiH₃(O), which leaves", "length_ang": 2.331, "bond_order": 0.9, "charge": 0.55}, {"atoms": "Si2–F1", "group": "F", "length_ang": 1.672, "bond_order": 0.54, "charge": -0.6, "hydrogen_bonds_accepted": 0, "angle_from_the_leaving_atom": 123}, {"atoms": "Si2–Si3", "group": "SiH₃", "length_ang": 2.354, "bond_order": 0.96, "charge": 0.37, "angle_from_the_leaving_atom": 105}, {"atoms": "Si2–Si4", "group": "SiH₃", "length_ang": 2.354, "bond_order": 0.97, "charge": 0.37, "angle_from_the_leaving_atom": 107}]}, {"point": "saddle 2", "what": "Between the two ends of its descents, Si2–O6 forms, Si2–Si5 breaks and O6–Cl7 breaks.", "unstable_mode_per_cm": "186i", "that_mode_mostly_changes": ["O6–Cl7", "Si2–O6", "Si5–O6"], "free_energy_at_25_C_kJ_per_mol": {"ωB97M-V": 36.2, "PBE0-D3(BJ)": 30.8, "r²SCAN-D4": 10.9, "LC-ωPBE-D3(BJ)": 56.3, "CCSD(T)": 39.8, "ωB97M-V in C-PCM": 34.2}, "energy_without_thermal_terms_by_ωB97M-V_kJ_per_mol": -33.0, "centre": "Si2", "centre's_charge": 0.46, "centre's_neighbours": [{"atoms": "Si2–Si5", "group": "SiH₃(O), which leaves", "length_ang": 2.337, "bond_order": 0.84, "charge": 0.61}, {"atoms": "Si2–F1", "group": "F", "length_ang": 1.667, "bond_order": 0.53, "charge": -0.61, "hydrogen_bonds_accepted": 0, "angle_from_the_leaving_atom": 127}, {"atoms": "Si2–Si3", "group": "SiH₃", "length_ang": 2.355, "bond_order": 0.96, "charge": 0.37, "angle_from_the_leaving_atom": 103}, {"atoms": "Si2–Si4", "group": "SiH₃", "length_ang": 2.355, "bond_order": 0.96, "charge": 0.37, "angle_from_the_leaving_atom": 103}, {"atoms": "Si2–O6", "group": "O(Cl)(Si)", "length_ang": 2.902, "bond_order": 0.08, "charge": -0.69, "hydrogen_bonds_accepted": 2, "angle_from_the_leaving_atom": 38}], "other_changing_bonds": [{"atoms": "Si5–O6", "length_ang": 1.802, "bond_order": 0.43}, {"atoms": "O6–Cl7", "length_ang": 1.824, "bond_order": 0.87}]}, "the products' complex"], "barrier_at_25_C_kJ_per_mol": {"ωB97M-V": 44.6, "PBE0-D3(BJ)": 45.1, "r²SCAN-D4": 41.0, "LC-ωPBE-D3(BJ)": 56.3, "CCSD(T)": 48.5, "ωB97M-V in C-PCM": 46.3}}, "net_reaction": {"about": "That bond's reaction with the neutral reagent, between separate molecules in the continuum with no explicit water, each at 1 mol/L but for water, which is pure. The path's own products may differ from these, as by taking up water. Against eight measured equilibria, ωB97M-V's net reactions are 28 kJ/mol (109%) too favourable for the four in which HF replaces a borate's OH, and 6 (47%) off on average for the rest.", "smiles": "F[Si]([SiH3])([SiH3])[SiH3] + OCl >> Cl + F[Si]([SiH3])([SiH3])O[SiH3]", "free_energy_at_25_C_kJ_per_mol": {"ωB97M-V": -433.0, "PBE0-D3(BJ)": -406.9, "r²SCAN-D4": -423.1, "LC-ωPBE-D3(BJ)": -425.8, "CCSD(T)": -436.2, "ωB97M-V in C-PCM": -438.0}, "energy_without_thermal_terms_by_ωB97M-V_kJ_per_mol": -438.5}, "other_saddles_or_held_points": {"about": "These are the structures' own B3LYP-D4 energies, with no thermal terms, above the reactants' complex. None is on the paths above.", "list": [{"between": ["intermediate 2", "intermediate 1"], "is_a_saddle": true, "energy_kJ_per_mol": 19.6, "changing_bonds_ang": ["Si–O 2.94", "Si–O 2.12"]}, {"between": ["the reactants' complex", "the products' complex"], "is_a_saddle": true, "energy_kJ_per_mol": 21.0, "changing_bonds_ang": ["Si–Si 2.34", "Si–O 2.38", "Si–O 2.87"]}]}, "starts_in_the_search": 8642, "doubts": ["Some of these results are doubtful; see the notes after them."], "series": ["Si–SiH₃, with F or SiH₃ on the centre, in which what changes is the number of SiH₃ groups on the centre", "MF with three M′H₃ groups, one of which leaves, in which what changes is the elements M and M′", "Si(SiH₃)₂F–SiH₃ with each etchant"], "structures_ang": {"the separate cluster": ["F -0.665 1.652 -1.387", "Si -0.177 0.442 -0.370", "Si -0.262 -1.583 -1.567", "Si 2.020 0.928 0.317", "Si -1.659 0.408 1.457", "H 0.639 -1.534 -2.748", "H 0.185 -2.668 -0.656", "H -1.647 -1.870 -2.024", "H 2.937 0.975 -0.852", "H 2.462 -0.149 1.241", "H 2.073 2.232 1.028", "H -1.228 -0.676 2.378", "H -1.630 1.705 2.182", "H -3.047 0.138 1.001"], "the reactants' complex": ["F -3.255 -1.568 0.746", "Si -1.727 -0.849 0.680", "Si -1.341 -0.669 -1.626", "Si -2.068 1.180 1.813", "Si -0.397 -2.384 1.858", "O 2.459 -0.979 -0.723", "Cl 3.879 -0.833 0.207", "O 0.552 0.211 0.612", "O 2.360 1.036 -2.399", "O 0.924 2.635 -0.725", "H -0.125 -1.421 -2.031", "H -1.170 0.751 -2.027", "H -2.492 -1.220 -2.397", "H -1.703 2.344 0.962", "H -3.499 1.332 2.199", "H -1.254 1.243 3.055", "H 0.727 -2.889 1.029", "H -1.213 -3.556 2.282", "H 0.172 -1.762 3.083", "H 0.603 1.114 0.224", "H 1.287 -0.293 0.132", "H 2.459 0.245 -1.775", "H 3.262 1.325 -2.599", "H 0.099 2.866 -1.178", "H 1.458 2.143 -1.402"], "held point 1": ["F 3.346 0.265 -1.811", "Si 1.832 0.687 -1.251", "Si 0.406 -0.945 -2.159", "Si 2.056 0.645 1.089", "Si 1.471 2.859 -2.130", "O -0.863 -0.087 0.462", "Cl -1.396 1.460 -0.003", "O -1.131 -0.315 3.071", "O -2.770 -1.818 -0.084", "O -3.036 -2.333 2.660", "H 0.349 -2.172 -1.327", "H 1.006 -1.337 -3.470", "H -0.955 -0.436 -2.441", "H 3.463 1.049 1.386", "H 1.870 -0.719 1.643", "H 1.169 1.613 1.774", "H 1.247 3.850 -1.045", "H 2.679 3.267 -2.899", "H 0.300 2.886 -3.045", "H -0.278 -0.615 3.418", "H -0.984 -0.194 2.081", "H -2.028 -1.152 0.069", "H -2.366 -2.534 -0.595", "H -3.020 -2.260 1.679", "H -2.369 -1.664 2.933"], "intermediate 1": ["F 3.225 0.065 -0.576", "Si 1.579 -0.094 0.094", "Si 2.043 1.626 1.633", "Si 2.010 -2.356 0.589", "Si 0.691 0.454 -2.024", "O -0.276 -0.239 0.688", "Cl -0.496 -0.687 2.331", "O -2.047 -1.900 -0.721", "O -3.896 0.223 -1.029", "O -2.119 1.775 0.397", "H 0.837 2.253 2.240", "H 2.907 1.152 2.753", "H 2.804 2.711 0.949", "H 0.790 -3.189 0.769", "H 2.796 -2.963 -0.524", "H 2.838 -2.512 1.820", "H 1.016 -0.635 -2.989", "H 1.362 1.687 -2.525", "H -0.774 0.688 -2.096", "H -1.372 -1.384 -0.230", "H -2.760 -1.242 -0.873", "H -4.700 0.133 -0.496", "H -3.319 0.843 -0.518", "H -1.742 2.484 -0.144", "H -1.395 1.108 0.484"], "saddle 1": ["F -1.259 -1.496 -0.839", "Si 0.262 -0.584 -0.848", "Si -0.907 1.331 -1.572", "Si 1.285 -1.832 -2.565", "Si 0.843 -1.469 1.352", "O 1.738 0.202 -0.179", "Cl 2.899 1.231 -1.272", "O -1.524 1.241 2.519", "O -3.060 -0.670 1.164", "O 0.844 2.248 1.511", "H -1.593 1.037 -2.863", "H -0.051 2.529 -1.787", "H -1.971 1.718 -0.605", "H 1.365 -1.057 -3.836", "H 0.531 -3.081 -2.868", "H 2.675 -2.222 -2.200", "H -0.325 -2.245 1.862", "H 1.956 -2.436 1.155", "H 1.232 -0.526 2.428", "H -1.251 0.864 3.369", "H -0.693 1.606 2.130", "H -2.499 -1.022 0.448", "H -2.493 -0.001 1.609", "H 0.762 3.057 0.984", "H 1.235 1.578 0.905"], "the products' complex": ["F -3.677 0.062 0.311", "Si -2.085 0.371 -0.020", "Si -0.918 -1.137 1.357", "Si -1.955 0.170 -2.360", "Si -0.963 3.207 0.821", "O -1.941 1.923 0.494", "Cl 0.934 0.774 -0.787", "O 2.898 0.082 1.563", "O 1.687 -2.105 -1.775", "O 3.264 -2.540 0.542", "H 0.031 -0.430 2.252", "H -1.895 -1.862 2.223", "H -0.192 -2.154 0.558", "H -3.324 -0.075 -2.904", "H -1.442 1.411 -2.992", "H -1.112 -0.984 -2.757", "H 0.143 2.820 1.725", "H -0.431 3.802 -0.425", "H -1.814 4.213 1.506", "H 2.359 0.050 2.369", "H 2.263 0.360 0.860", "H 0.875 -2.634 -1.733", "H 1.399 -1.198 -1.516", "H 2.722 -2.467 -0.274", "H 3.172 -1.657 0.961"], "held point 2": ["F -0.113 -1.081 -0.710", "Si 1.318 -0.267 -0.594", "Si 2.673 -0.993 -2.376", "Si 2.292 -0.842 1.468", "Si 1.007 2.060 -0.745", "O -2.214 1.189 -0.278", "Cl -3.049 2.663 -0.406", "O -2.353 -1.868 1.849", "O -3.727 -0.928 -0.430", "O -1.502 0.781 2.196", "H 2.877 -2.465 -2.324", "H 3.992 -0.317 -2.262", "H 2.061 -0.639 -3.684", "H 1.470 -0.340 2.600", "H 3.638 -0.212 1.534", "H 2.439 -2.316 1.593", "H 2.384 2.607 -0.904", "H 0.215 2.442 -1.939", "H 0.417 2.648 0.481", "H -1.970 -0.990 2.075", "H -2.864 -1.675 1.032", "H -3.181 -0.074 -0.426", "H -3.516 -1.360 -1.270", "H -1.736 1.003 1.235", "H -0.558 0.972 2.286"], "intermediate 2": ["F 0.012 -1.665 -0.099", "Si 1.070 -0.404 -0.394", "Si 2.206 -0.949 -2.383", "Si 2.533 -0.430 1.450", "Si 0.387 1.806 -0.685", "O -1.347 1.324 -0.167", "Cl -2.582 2.571 -0.175", "O -3.630 -1.281 1.582", "O -2.682 -0.929 -1.082", "O -1.582 0.452 2.474", "H 2.007 -2.389 -2.706", "H 3.669 -0.709 -2.262", "H 1.699 -0.145 -3.528", "H 1.734 -0.465 2.707", "H 3.393 0.782 1.474", "H 3.417 -1.628 1.441", "H 1.938 1.787 -1.015", "H -0.029 2.323 -2.019", "H 0.497 2.854 0.371", "H -2.941 -0.723 2.005", "H -3.402 -1.225 0.629", "H -2.199 -0.108 -0.826", "H -1.987 -1.605 -1.085", "H -1.411 0.764 1.556", "H -0.768 -0.005 2.738"], "saddle 2": ["F 0.063 0.545 -1.626", "Si 0.955 0.643 -0.222", "Si 3.052 -0.309 -0.715", "Si 1.123 2.938 0.277", "Si 0.416 -0.304 1.846", "O -1.081 -0.960 1.086", "Cl -2.223 -1.953 2.104", "O -0.837 -2.542 -1.196", "O -2.970 0.704 -0.116", "O -3.008 -1.097 -2.310", "H 3.120 -0.667 -2.160", "H 3.267 -1.551 0.074", "H 4.177 0.621 -0.427", "H 0.488 3.739 -0.807", "H 2.535 3.390 0.404", "H 0.422 3.256 1.550", "H 1.803 0.499 1.901", "H 0.990 -1.597 2.313", "H -0.233 0.471 2.940", "H -1.030 -3.457 -0.942", "H -0.874 -2.031 -0.355", "H -2.261 0.196 0.340", "H -2.560 1.552 -0.345", "H -3.064 -0.415 -1.606", "H -2.272 -1.671 -2.008"]}, "notes_on_the_results": {"doubts": ["The highest point of the climb is held point 1, and no saddle, so the barrier is only a rough one."]}, "run_times": ["search by a learned potential (OrbMol-v2) plus a model of solvation (25 atoms): 988 s on 32 vCPUs (AMD EPYC).", "convergence of saddles, with the descents to their ends, by B3LYP-D4 in C-PCM water, in PySCF, 8 runs (25 atoms): 450 to 2,129 s each on 8 vCPUs (AMD EPYC, Intel Xeon).", "relaxation of the lowest candidates by B3LYP-D4 in C-PCM water, in PySCF, 4 runs (25 atoms): 457 to 998 s each on 8 vCPUs (AMD EPYC, Intel Xeon).", "vibrations by B3LYP-D4 in C-PCM water, in PySCF, 10 runs (14 to 25 atoms): 118 to 1,447 s each on 16 vCPUs (AMD EPYC, Intel Xeon).", "def2-TZVPD single points in PySCF, in four functionals in SMD water, and in ωB97M-V also in C-PCM and a vacuum, 17 runs (2 to 25 atoms): 9 to 1,179 s each on 4 vCPUs (AMD EPYC, Intel Xeon).", "search by a learned potential (OrbMol-v2) plus a model of solvation, 3 runs (11 to 15 atoms): 19 to 164 s each on 16 vCPUs (AMD EPYC).", "relaxation of the lowest candidates by B3LYP-D4 in C-PCM water, in PySCF, 5 runs (2 to 15 atoms): 16 to 177 s each on 4 vCPUs (AMD EPYC, Intel Xeon).", "vibrations by B3LYP-D4 in C-PCM water, in PySCF, 3 runs (2 to 11 atoms): 7 to 135 s each on 4 vCPUs (AMD EPYC).", "search by a learned potential (OrbMol-v2) plus a model of solvation, 2 runs (2 to 3 atoms): 9 to 51 s each on 4 vCPUs (AMD EPYC)."]}